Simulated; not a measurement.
{"title": "A matched pair for the selective deposition of Mo: Mo(NtBu)₂(NMe₂)₂, with no inhibitor, on oxidised W and on SiO₂", "precursor": "Mo(NtBu)₂(NMe₂)₂ [bis(tert-butylimido)bis(dimethylamido)molybdenum]", "co-reactant": "H₂ [hydrogen]", "series": ["Selective deposition: Mo(NtBu)₂(NMe₂)₂ [bis(tert-butylimido)bis(dimethylamido)molybdenum], with no inhibitor, on two surfaces. The first is each member in turn, and the second is amorphous SiO₂ with 4.1 OH per nm²", "Selective deposition: each precursor, with no inhibitor, on two surfaces. The first is amorphous WO₃ with 4.1 OH per nm² (a model of tungsten's native oxide), and the second is amorphous SiO₂ with 4.1 OH per nm²"], "method": "Plane-wave PAW DFT, on periodic slabs. Learned potentials quenched any glass and proposed the poses and paths, and r²SCAN+rVV10 refined the lowest, so it gives the structures, bond lengths and charges. The other functionals' energies are single points on those structures, with hybrids only where the slab has a gap. A lower pose or path may exist, and only a few sorts of first reaction were searched.", "known_errors": "Such calculations failed our test of whether they predict a measured selectivity. A kinetic rule, which we fixed beforehand, turned their energies into a call of growth on one surface, on the other, or with no selectivity. It was right for 22 of 50 published cases (44%), where always saying “no selectivity” is right for 25. Of the 25 selective cases it got 6 and had 3 backwards, and it called 9 of the other 25 selective. Where all the functionals agreed it was right for 19 of 38. On 24 further cases it got 11, as does that same guess. This tests the slabs, the energies and that rule together, and says nothing of any one energy's accuracy. The simpler comparisons of rates that are given here weren't tested themselves, and neither they nor the methods' agreement should be read as a forecast of whether or where a film grows. Each surface is one small, ideal patch, which is taken to stay as it is. A rate is that of the most reactive site that was found, however scarce, so a face with few such sites can seem as reactive as one with many. Steps, grain boundaries, dirt, later reactions, the precursor's decomposition in the gas and the growth of nuclei are left out, so a ratio of first steps' rates isn't a film's selectivity. This method's transition states missed our check against measurements: r²SCAN+rVV10 put 18 of 19, mostly of small molecules on silicon and metals, lower against the gas than experiments do, and was off by 0.38 eV on average (76% of their mean size, or 3.7 decades in a rate at 250 °C), and rev-vdW-DF2 by 0.30 eV (59%). A second check judged r²SCAN+rVV10's mean errors by pass marks that we fixed beforehand. Its measurements are mostly of small molecules, and its desorptions mostly of weakly bound ones, near 200 K. The 55 free-energy barriers to desorption from metals were 22% off, mostly too high, which passes, but is no better than guessing one value for all (rev-vdW-DF2 was 30% off, mostly too low, and misses). Without Au and Ag r²SCAN+rVV10's error is 32%, which would miss. The 31 on bare oxides and graphite were 18% off, which passes (rev-vdW-DF2 was 29% off, and misses). The 20 prefactors of desorption were 1.5 decades off, mostly too high, which only just passes, but is no better than guessing one value for all. The 16 free-energy barriers to a first reaction on metals were 26% off, mostly too low, which misses (rev-vdW-DF2 was 26% off, mostly too low, and misses). The 14 free-energy barriers to a layer's decomposition on metals were 51% off, mostly too high, which misses, and is no better than guessing one value for all (rev-vdW-DF2 was 50% off, and misses). The worst was four times too high, in a perfect layer that left its fragments no free site, and 3 more layers gave no value. The 10 chances that a precursor reacts at a collision were 4.2 decades off, too high in 8, which misses, and is no better than guessing one value for all (rev-vdW-DF2 was 4.0 decades off, too high in 8, and misses). About half of those references are our estimates from the dose that saturates a face, whereas the calculation is for its best site. The 12 chances that H₂ or CH₄ reacts at a collision with a metal were 1.6 decades off, too high in 12, which passes (rev-vdW-DF2 was 1.0 decades off, too high in 10, and passes). The 43 full layers' densities were 27% off, which misses. On metals the outcome was right for 42 of 43 molecules that react on heating, and 18 of 27 that leave whole, which misses. Another 5 of its slowest cases hadn't ended. No rate was checked for a precursor of Mo, Ru or Hf, on a native oxide, or for any precursor on a layer. The SiO₂ slab isn't in its lowest form. The values here count from the slab as it was prepared, unless they say otherwise.", "definitions": "Energies are electronic ones, in eV, with no zero-point term. A binding energy, a top and a reaction energy count from the surface and the molecule apart, and are negative where they lie lower. A reaction's top is its highest saddle, or what stands in for one, and its products may lie higher still. Its barrier is that top above the whole molecule's bound state, as it's given. No barrier was searched between that state and the gas or a path's start, so the desorption barrier is taken as the binding's size. A reaction's values are those of the site where its path was followed, and its product may lie lower at another. A table of the fastest reaction's rates takes each method's own fastest at each temperature. A star marks what is bound to the surface, and ·H a molecule or ligand that has taken up a hydrogen.", "rates": {"about": "Rates are by transition-state theory, from each named method's energies on r²SCAN+rVV10's structures, with a value for each temperature. The spread is the range of the methods' logarithms. rev-vdW-DF2 and optB88-vdW are close kin, so their agreement shows little. Gases are ideal, with their translation, rigid rotation, symmetry number and spin. Calculated vibrations are r²SCAN+rVV10's harmonic ones, of the whole molecule and of the surface's light atoms that it engages. A small imaginary one counts as real, and any under 50 cm⁻¹ is raised to that. Estimated vibrations come from a rule of ours, which turns a gas's rigid motions into soft vibrations and is fitted to calculated ones, so their prefactors are only typical ones. On 919 calculated states, most of them outside that fit, it misses the free energy's thermal part by 12% on average (about 13-fold in a rate at 280 °C), and by far more with bulky ligands, so it's shifted to match a like calculated state where there is one. Where H₂ meets a precursor's fragment, the estimate for a top or an added product is instead the median of the like calculated ones, which misses those by 7% on average. Every site is taken to cover 0.2 nm², to match the calculated one, to ignore its neighbours and to trap each molecule that strikes it while it's empty. Desorption follows from that by detailed balance. “At once” marks a constant over kT/h, about 10¹³ s⁻¹, where this theory fails and no spread is given. A reaction's rate is how fast an unreacted site is converted for good, if that were its only reaction. A product can fall back until its by-product leaves, or until a further step uses it up, which is assumed to take a second. Only the time that a site spends unreacted is counted, so a rate can exceed that step's. A reaction with no barrier, whose product lies below the bound molecule, is taken straight from the gas, with no wait as that molecule, so its rate is an upper limit. The rate includes the wait for a molecule, so it can't exceed the collisions, and methods that all reach that limit may still differ on the barrier. Tunnelling, other conformers and a weakly bound molecule's free gliding are left out, so the spread isn't the whole error. These are single steps on an ideal face, and not rates of growth.", "celsius": [150, 250, 350], "pressures_Pa": {"precursor": 10, "co-reactant": 100}}, "surfaces": {"oxidised W": {"is": "amorphous WO₃ with 4.1 OH per nm² (a model of tungsten's native oxide)", "note": "This is one patch of 1.5 nm² of one glass, whose sites differ from each other and from other patches'. All of its W is W(VI), where a real native oxide has lower oxides and the metal beneath it, which can take or give electrons.", "slab's_band_edges_from_the_vacuum_eV": {"r²SCAN+rVV10": {"highest_filled": -8.19, "lowest_empty": -5.36}, "HSE06-D3(BJ)": {"highest_filled": -8.97, "lowest_empty": -5.14}}}, "SiO₂": {"is": "amorphous SiO₂ with 4.1 OH per nm²", "note": "This is one patch of 1.5 nm² of one glass, whose sites differ from each other and from other patches'. It has strained small rings, and hollows about 5 Å deep.", "slab's_band_edges_from_the_vacuum_eV": {"r²SCAN+rVV10": {"highest_filled": -8.15, "lowest_empty": -1.93}, "HSE06-D3(BJ)": {"highest_filled": -9.09, "lowest_empty": -1.75}}}}, "precursor_on_the_clean_surfaces": {"oxidised W": {"cell": "1.46 nm², 105 atoms before the gas, 1×1 k-points and 540 eV", "doubts": ["Some of these results are doubtful; see the notes after them."], "whole_molecule": {"held_by": "1 bond between its N and the face's W and 1 bond between its Mo and the face's O", "shortest_distances_Å": {"its N to the face's W": 2.2, "its Mo to the face's O": 2.3}, "its_most_stretched_bond": "Mo–N, by 13%", "bader_charge_of_the_bound_molecule_e": 0.26, "binding_energy_eV": {"r²SCAN+rVV10": -1.53, "rev-vdW-DF2": -1.18, "optB88-vdW": -1.69, "HSE06-D3(BJ)": -1.3, "spread": "0.51 eV (33%)"}, "vibrations": "calculated", "desorption": {"log10_prefactor_per_second_at_250_C": 21.8, "log10_rate_constant_per_second": {"r²SCAN+rVV10": [5.2, 8.4, 10.5], "rev-vdW-DF2": [9.4, 11.8, "at once"], "optB88-vdW": [3.4, 6.9, 9.3], "HSE06-D3(BJ)": [8.0, 10.7, 12.4], "spread": [6.0, 4.9, null]}}}, "fastest_reaction_by_r²SCAN+rVV10_at_250_C": {"equation": "O–H* + Mo(NtBu)₂(NMe₂)₂ → O–Mo(NtBu)₂(NMe₂)* + HNMe₂", "doubts": ["Some of these results are doubtful; see the notes after them."], "sort": "exchange of its NMe₂ with the face's O–H", "reaction_energy_with_the_by_product_in_the_gas_eV": {"r²SCAN+rVV10": -1.69, "rev-vdW-DF2": -1.42, "optB88-vdW": -1.8, "HSE06-D3(BJ)": -1.88, "spread": "0.46 eV (27%)"}, "desorption_barrier_of_the_by_product_eV": {"r²SCAN+rVV10": 1.53, "rev-vdW-DF2": 1.39, "optB88-vdW": 1.45, "HSE06-D3(BJ)": 1.37, "spread": "0.16 eV (10%)"}, "vibrations": "calculated", "notes_on_the_results": {"doubts": ["No barrier was found on the path to its product, so its rate is an upper limit.", "Bonds other than its own changed too, and the energies include that."]}}, "log10_rate_of_the_fastest_reaction_per_site_per_second": {"r²SCAN+rVV10": [4.2, 4.1, 4.1], "rev-vdW-DF2": [4.2, 4.1, 4.1], "optB88-vdW": [4.2, 4.1, 4.1], "HSE06-D3(BJ)": [4.2, 4.1, 4.1], "spread": [0.0, 0.0, 0.0]}, "other_reactions": [{"equation": "O–H* + Mo(NtBu)₂(NMe₂)₂ → O–Mo(NtBu)(NHtBu)(NMe₂)₂*", "r²SCAN+rVV10": {"reaction_energy_eV": -2.0}, "notes_on_the_results": {"doubts": ["No barrier was found.", "At 250 °C its product mostly falls back."]}}, {"equation": "Mo(NtBu)₂(NMe₂)₂ → Mo(NtBu)₂(NMe₂)* + NMe₂*", "doubts": ["Some of these results are doubtful; see the notes after them."], "r²SCAN+rVV10": {"top_eV": -1.08, "reaction_energy_eV": -1.42}, "notes_on_the_results": {"doubts": ["At 250 °C its product mostly falls back.", "Another proposed path, which might be lower, came to nothing in DFT."]}}], "notes_on_the_results": {"doubts": ["D3's coefficients for W switch near these structures, by a step of about 0.13 eV for each such atom, so HSE06-D3(BJ)'s values are less sure."]}}, "SiO₂": {"cell": "1.45 nm², 101 atoms before the gas, 1×1 k-points and 540 eV", "whole_molecule": {"held_by": "2 hydrogen bonds between its N and the face's H", "shortest_distances_Å": {"its N to the face's H": 1.77}, "bader_charge_of_the_bound_molecule_e": 0.15, "binding_energy_eV": {"r²SCAN+rVV10": -1.36, "rev-vdW-DF2": -1.24, "optB88-vdW": -1.6, "HSE06-D3(BJ)": -1.43, "ωB97M-V": -1.3, "spread": "0.36 eV (26%)"}, "vibrations": "calculated", "desorption": {"log10_prefactor_per_second_at_250_C": 21.2, "log10_rate_constant_per_second": {"r²SCAN+rVV10": [6.0, 8.9, 10.9], "rev-vdW-DF2": [7.5, 10.1, 11.9], "optB88-vdW": [3.1, 6.6, 8.9], "HSE06-D3(BJ)": [5.2, 8.3, 10.3], "ωB97M-V": [6.7, 9.5, 11.4], "spread": [4.4, 3.5, 3.0]}}}, "fastest_reaction_by_r²SCAN+rVV10_at_250_C": {"equation": "O–H* + Mo(NtBu)₂(NMe₂)₂ → O–Mo(NtBu)₂(NMe₂)* + HNMe₂", "doubts": ["Some of these results are doubtful; see the notes after them."], "sort": "exchange of its NMe₂ with the face's O–H", "reaction_energy_with_the_by_product_in_the_gas_eV": {"r²SCAN+rVV10": -1.48, "rev-vdW-DF2": -1.34, "optB88-vdW": -1.65, "HSE06-D3(BJ)": -1.62, "ωB97M-V": -1.53, "spread": "0.31 eV (21%)"}, "desorption_barrier_of_the_by_product_eV": {"r²SCAN+rVV10": 0.76, "rev-vdW-DF2": 0.64, "optB88-vdW": 0.73, "HSE06-D3(BJ)": 0.6, "ωB97M-V": 0.75, "spread": "0.16 eV (21%)"}, "vibrations": "calculated", "notes_on_the_results": {"doubts": ["No barrier was found on the path to its product, so its rate is an upper limit."]}}, "log10_rate_of_the_fastest_reaction_per_site_per_second": {"r²SCAN+rVV10": [4.2, 4.1, 4.1], "rev-vdW-DF2": [4.2, 4.1, 4.1], "optB88-vdW": [4.2, 4.1, 4.1], "HSE06-D3(BJ)": [4.2, 4.1, 4.1], "ωB97M-V": [4.2, 4.1, 4.1], "spread": [0.0, 0.0, 0.0]}, "other_reactions": [{"equation": "O–H* + Mo(NtBu)₂(NMe₂)₂ → O–Mo(NtBu)(NHtBu)(NMe₂)₂*", "doubts": ["Some of these results are doubtful; see the notes after them."], "r²SCAN+rVV10": {"top_eV": -1.3, "reaction_energy_eV": -1.75}, "notes_on_the_results": {"doubts": ["At 250 °C its product mostly falls back.", "Another proposed path, which might be lower, came to nothing in DFT."]}}]}}, "co_reactant_on_the_clean_surface": {"oxidised W": {"cell": "1.46 nm², 105 atoms before the gas, 1×1 k-points and 540 eV", "doubts": ["Some of these results are doubtful; see the notes after them."], "whole_molecule": {"held_by": "no bond or hydrogen bond, going by distances", "shortest_distances_Å": {"its H to the face's H": 2.03}, "bader_charge_of_the_bound_molecule_e": 0.01, "binding_energy_eV": {"r²SCAN+rVV10": -0.1, "rev-vdW-DF2": -0.09, "optB88-vdW": -0.11, "HSE06-D3(BJ)": -0.12, "ωB97M-V": -0.1, "spread": "0.03 eV (30%)"}, "vibrations": "calculated", "desorption": {"log10_rate_constant_per_second": {"r²SCAN+rVV10": ["at once", "at once", "at once"], "rev-vdW-DF2": ["at once", "at once", "at once"], "optB88-vdW": ["at once", "at once", "at once"], "HSE06-D3(BJ)": [12.9, 13.0, 13.0], "ωB97M-V": ["at once", "at once", "at once"]}}}, "fastest_reaction_by_r²SCAN+rVV10_at_250_C": {"equation": "OH* + H₂ → H* + H₂O", "doubts": ["Some of these results are doubtful; see the notes after them."], "sort": "condensation of its H–H with the face's O–H group", "lengths_at_its_top_Å": {"H–H, parting": 0.91, "H–O, forming": 1.34, "W–H, forming": 1.92}, "barrier_eV": {"rev-vdW-DF2": 1.65, "optB88-vdW": 1.72, "HSE06-D3(BJ)": 1.66, "ωB97M-V": 1.85}, "top_eV": {"rev-vdW-DF2": 1.56, "optB88-vdW": 1.61, "HSE06-D3(BJ)": 1.53, "ωB97M-V": 1.75}, "reaction_energy_with_the_by_product_in_the_gas_eV": {"r²SCAN+rVV10": 1.24, "rev-vdW-DF2": 1.17, "optB88-vdW": 1.23, "HSE06-D3(BJ)": 0.98, "ωB97M-V": 1.02, "spread": "0.26 eV (21%)"}, "vibrations": "calculated and estimated", "notes_on_the_results": {"doubts": ["A constrained structure stands in for its transition state, so its rate is rough."]}}, "other_reactions": [{"equation": "H₂ → H* + H*", "r²SCAN+rVV10": {"top_eV": 1.65, "reaction_energy_eV": 0.95}, "notes_on_the_results": {"doubts": ["At 250 °C its product mostly falls back."]}}], "notes_on_the_results": {"doubts": ["D3's coefficients for W switch near these structures, by a step of about 0.12 eV for each such atom, so HSE06-D3(BJ)'s values are less sure."]}}}, "co_reactant_on_what_the_precursor_leaves_at_250_C": {"oxidised W": {"the_fragment": "It's the product of O–H* + Mo(NtBu)₂(NMe₂)₂ → O–Mo(NtBu)₂(NMe₂)* + HNMe₂. The fragment is taken as given. By r²SCAN+rVV10 at 250 °C and 10 Pa it forms at 10^4.1 s⁻¹ for each site. That first reaction has doubts of its own. An atom that is called the face's may be the fragment's.", "cell": "1.46 nm², 142 atoms before the gas, 1×1 k-points and 540 eV", "doubts": ["Some of these results are doubtful; see the notes after them."], "whole_molecule": {"held_by": "no bond or hydrogen bond, going by distances", "shortest_distances_Å": {"its H to the face's O": 2.68}, "bader_charge_of_the_bound_molecule_e": 0.01, "binding_energy_eV": {"r²SCAN+rVV10": -0.11, "rev-vdW-DF2": -0.1, "optB88-vdW": -0.14, "HSE06-D3(BJ)": -0.07, "spread": "0.07 eV (64%)"}, "vibrations": "calculated", "desorption": {"log10_prefactor_per_second_at_250_C": 13.2, "log10_rate_constant_per_second": {"r²SCAN+rVV10": ["at once", 13.0, 13.0], "rev-vdW-DF2": ["at once", "at once", 13.1], "optB88-vdW": [12.6, 12.7, 12.8], "HSE06-D3(BJ)": ["at once", "at once", "at once"]}}}, "fastest_reaction_by_r²SCAN+rVV10_at_250_C": {"equation": "Mo(NtBu)₂(NMe₂)* + H₂ → MoH(NtBu)₂* + HNMe₂", "sort": "transfer of its hydrogen to the fragment's NMe₂", "lengths_at_its_top_Å": {"H–H, parting": 0.96, "H–N, forming": 1.49, "Mo–H, forming": 1.88}, "barrier_eV": {"r²SCAN+rVV10": 1.37, "rev-vdW-DF2": 1.36, "optB88-vdW": 1.42, "HSE06-D3(BJ)": 1.23, "spread": "0.19 eV (14%)"}, "top_eV": {"r²SCAN+rVV10": 1.26, "rev-vdW-DF2": 1.26, "optB88-vdW": 1.28, "HSE06-D3(BJ)": 1.16, "spread": "0.12 eV (10%)"}, "reaction_energy_with_the_by_product_in_the_gas_eV": {"r²SCAN+rVV10": 0.59, "rev-vdW-DF2": 0.56, "optB88-vdW": 0.73, "HSE06-D3(BJ)": 0.52, "spread": "0.21 eV (36%)"}, "desorption_barrier_of_the_by_product_eV": {"r²SCAN+rVV10": 0.78, "rev-vdW-DF2": 0.63, "optB88-vdW": 0.84, "HSE06-D3(BJ)": 0.9, "spread": "0.27 eV (35%)"}, "vibrations": "calculated", "log10_prefactor_per_second_at_250_C": 10.9}, "log10_rate_of_the_fastest_reaction_per_site_per_second": {"r²SCAN+rVV10": [-12.0, -9.0, -6.9], "rev-vdW-DF2": [-12.0, -9.0, -6.9], "optB88-vdW": [-12.2, -9.1, -7.1], "HSE06-D3(BJ)": [-10.7, -8.0, -6.1], "spread": [1.5, 1.1, 1.0]}, "other_reactions": [{"equation": "Mo(NtBu)₂(NMe₂)* + H₂ → MoH(NtBu)(NHtBu)(NMe₂)*", "r²SCAN+rVV10": {"top_eV": 1.52, "reaction_energy_eV": -0.21}}], "notes_on_the_results": {"doubts": ["D3's coefficients for W switch near these structures, by a step of about 0.13 eV for each such atom, so HSE06-D3(BJ)'s values are less sure."]}}, "SiO₂": {"the_fragment": "It's the product of O–H* + Mo(NtBu)₂(NMe₂)₂ → O–Mo(NtBu)₂(NMe₂)* + HNMe₂. The fragment is taken as given. By r²SCAN+rVV10 at 250 °C and 10 Pa it forms at 10^4.1 s⁻¹ for each site. An atom that is called the face's may be the fragment's.", "cell": "1.45 nm², 138 atoms before the gas, 1×1 k-points and 540 eV", "whole_molecule": {"held_by": "no bond or hydrogen bond, going by distances", "shortest_distances_Å": {"its H to the face's Si": 3.31}, "bader_charge_of_the_bound_molecule_e": 0.0, "binding_energy_eV": {"r²SCAN+rVV10": -0.06, "rev-vdW-DF2": -0.07, "optB88-vdW": -0.1, "HSE06-D3(BJ)": -0.09, "ωB97M-V": -0.08, "spread": "0.04 eV"}, "vibrations": "calculated", "desorption": {"log10_prefactor_per_second_at_250_C": 12.5, "log10_rate_constant_per_second": {"r²SCAN+rVV10": [12.9, 12.8, 12.8], "rev-vdW-DF2": [12.8, 12.7, 12.7], "optB88-vdW": [12.4, 12.4, 12.4], "HSE06-D3(BJ)": [12.5, 12.5, 12.5], "ωB97M-V": [12.6, 12.6, 12.6], "spread": [0.5, 0.4, 0.4]}}}, "fastest_reaction_by_r²SCAN+rVV10_at_250_C": {"equation": "Mo(NtBu)₂(NMe₂)* + H₂ → MoH(NtBu)₂* + HNMe₂", "sort": "transfer of its hydrogen to the fragment's NMe₂", "lengths_at_its_top_Å": {"H–H, parting": 0.97, "H–N, forming": 1.46, "Mo–H, forming": 1.89}, "barrier_eV": {"r²SCAN+rVV10": 1.22, "rev-vdW-DF2": 1.27, "optB88-vdW": 1.3, "HSE06-D3(BJ)": 1.25, "ωB97M-V": 1.34, "spread": "0.12 eV (10%)"}, "top_eV": {"r²SCAN+rVV10": 1.17, "rev-vdW-DF2": 1.2, "optB88-vdW": 1.2, "HSE06-D3(BJ)": 1.16, "ωB97M-V": 1.26, "spread": "0.10 eV (9%)"}, "reaction_energy_with_the_by_product_in_the_gas_eV": {"r²SCAN+rVV10": 0.88, "rev-vdW-DF2": 0.88, "optB88-vdW": 0.93, "HSE06-D3(BJ)": 0.7, "ωB97M-V": 0.62, "spread": "0.31 eV (35%)"}, "desorption_barrier_of_the_by_product_eV": {"r²SCAN+rVV10": 1.06, "rev-vdW-DF2": 0.93, "optB88-vdW": 1.07, "HSE06-D3(BJ)": 0.96, "ωB97M-V": 1.06, "spread": "0.14 eV (13%)"}, "vibrations": "calculated", "log10_prefactor_per_second_at_250_C": 10.2}, "log10_rate_of_the_fastest_reaction_per_site_per_second": {"r²SCAN+rVV10": [-10.7, -8.0, -6.1], "rev-vdW-DF2": [-11.1, -8.3, -6.4], "optB88-vdW": [-11.1, -8.3, -6.4], "HSE06-D3(BJ)": [-10.7, -7.9, -6.0], "ωB97M-V": [-11.9, -8.9, -6.9], "spread": [1.2, 1.0, 0.9]}, "other_reactions": [{"equation": "Mo(NtBu)₂(NMe₂)* + H₂ → MoH(NtBu)(NHtBu)(NMe₂)*", "doubts": ["Some of these results are doubtful; see the notes after them."], "r²SCAN+rVV10": {"top_eV": 1.37, "reaction_energy_eV": 0.03}, "notes_on_the_results": {"doubts": ["At 250 °C its product mostly falls back.", "Its reaction energy is that of a lower form of the product, to which no way was calculated."]}}]}}, "comparison": {"about": "These are calculated steps on ideal slabs, and no forecast of whether or where a film grows, even where the methods agree. A rule that we built on such steps called 22 of 50 published cases of selective deposition rightly (44%), where always saying “no selectivity” gets 25. What follows comes from the same states as the rates above. The precursor's uptake is how often an empty site gains it for at least a second. Where the bound molecule stays that long, every collision is assumed to count, less any that a calculated saddle before that state turns back. Otherwise it's the collisions times the chance of its likeliest reaction that leaves its central atom there. It has a range where a product can fall back or carry that atom off, or where the whole molecule, if it ignored its neighbours, would fill most sites but leaves within a second, as the further step that uses that state up takes a second or no time. Where r²SCAN+rVV10 has a by-product leave within that second, its calculated exit is the further step, and gives no range.", "log10_of_the_precursor's_uptake_on_oxidised W_over_that_on_SiO₂": {"r²SCAN+rVV10": [0.0, 0.0, 0.0], "rev-vdW-DF2": [0.0, 0.0, 0.0], "optB88-vdW": [0.0, 0.0, 0.0], "HSE06-D3(BJ)": [0.0, 0.0, 0.0], "spread": [0.0, 0.0, 0.0]}, "at_250_C": "By r²SCAN+rVV10, on oxidised W the precursor is taken up by reacting (O–H* + Mo(NtBu)₂(NMe₂)₂ → O–Mo(NtBu)₂(NMe₂)* + HNMe₂), at about 10^4 s⁻¹. On oxidised W DFT didn't search for a barrier on the way to that path's start, so the rate may be too high. On SiO₂ the precursor is taken up by reacting (O–H* + Mo(NtBu)₂(NMe₂)₂ → O–Mo(NtBu)₂(NMe₂)* + HNMe₂), at about 10^4 s⁻¹. On SiO₂ DFT didn't search for a barrier on the way to that path's start, so the rate may be too high. Its calculated uptake is within tenfold on the two by all 4 methods. It's over 1 s⁻¹ on both by all 4 methods."}}